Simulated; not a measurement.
{"formula": "Pd5InS", "space_group": "P4/mmm", "property": "relaxed structure and formation energy", "method": {"name": "r²SCAN", "program": "dft", "known_error": "On alloys and other crystals with few anions or none in our tests, it missed measured formation enthalpies by 0.05 eV per atom and volumes by 1.5% on average. Its competing phases and elements may have used any of our builds. Put on one zero, their energies agreed within 0.13 meV per atom in nine of ten, but about one magnetic run in fifty ended in another state."}, "notes": ["A learned potential took the relaxation's first steps, and DFT finished it. No distortion of lower symmetry was looked for, except any that an order of spins or orbitals brings, so the crystal may be unstable against one.", "The hull is built from a list of measured and predicted phases of these elements, in the same method. Most of those were relaxed by a learned potential and then loosely by DFT, which in a few left the potential's cell as it was.", "In our tests the cohesive energies of 22 transition metals missed by 0.4 eV per atom on average, and a compound carries its elements' errors in proportion.", "The states at the Fermi level are averaged over about 0.1 eV.", "A label such as Pd1 counts that element's sites, in the structure's order.", "Our list of phases has no other structure of this formula, so none was compared."], "structure": {"cell": {"a": 3.996, "c": 6.929}, "sites": [["Pd", "1a", 0, 0, 0], ["Pd", "4i", 0, 0.5, 0.2906], ["In", "1c", 0.5, 0.5, 0], ["S", "1b", 0, 0, 0.5]], "relaxed_in": "r²SCAN", "before_relaxation": {"source": "a calculated one from the Alexandria database", "space_group": "P4/mmm", "cell": {"a": 4.031, "c": 6.977}, "sites": [["Pd", "1a", 0, 0, 0], ["Pd", "4i", 0, 0.5, 0.2926], ["In", "1c", 0.5, 0.5, 0], ["S", "1b", 0, 0, 0.5]]}}, "values": {"formation_energy_eV_per_atom": -0.419, "energy_above_hull_meV_per_atom": 13, "cohesive_energy_eV_per_atom": 4.11, "band_gap_eV": 0.0, "states_at_fermi_level_per_eV_per_atom": 0.45, "unenhanced_sommerfeld_coefficient_mJ_per_K2_per_mol_of_atoms": 1.06, "density_g_per_cm3": 10.19, "volume_Å3_per_atom": 15.8, "magnetic_order": "none", "dimensions_of_bonding": 3, "is_polar": false, "nearest_neighbours_Å": {"Pd–S": 2.47, "Pd–In": 2.83}, "neighbours": {"Pd1": "4 In at 2.83 Å and 8 Pd at 2.84 Å [cuboctahedron]", "Pd2": "2 S at 2.47 Å (108° apart), 7 Pd (4 at 2.83, 2 at 2.84 and 1 at 2.90 Å) and 2 In at 2.84 Å", "In": "12 Pd (4 at 2.83 and 8 at 2.84 Å) [cuboctahedron]", "S": "8 Pd at 2.47 Å [SPd₈ cube]"}, "shortest_distances_of_other_pairs_Å": {"In–In": 4.0}, "lowest_mixture_of_other_formulas": [{"formula": "Pd3In", "space_group": "I4/mmm", "share_of_atoms": 0.571, "formation_energy_eV_per_atom": -0.503, "structure_is_from": "the Materials Project"}, {"formula": "Pd16S7", "space_group": "I-43m", "share_of_atoms": 0.365, "formation_energy_eV_per_atom": -0.315, "structure_is_from": "the Materials Project"}, {"formula": "PdS", "space_group": "P4_2/m", "share_of_atoms": 0.064, "formation_energy_eV_per_atom": -0.467, "structure_is_from": "the Materials Project"}], "energy_above_that_mixture_meV_per_atom": 13}, "notes_on_the_results": {"notes": ["The formation energy is relative to fcc Pd (ferromagnetic in r²SCAN, unlike the real metal; the moments lower that metal by about 10 meV per Pd atom), tetragonal In and orthorhombic S₈.", "The relaxed crystal is itself among the listed phases, one built by analogy with a form of Pd₅InSe.", "No lower state came from starting with parallel spins."]}, "run_times": {"relaxation_and_ground_state": ["The learned potential PET-MAD, first guess at the structure, which DFT may not use (7 atoms): 12 s on 4 vCPUs (AMD EPYC).", "r²SCAN single point, 5 runs (7 atoms): from 8 s (96 k-points, spin-polarised) to 12 s (810 k-points) on 4 vCPUs (AMD EPYC), summing to 47 s.", "r²SCAN relaxation (7 atoms, 384 k-points, 6 steps): 14 s on 4 vCPUs (AMD EPYC).", "r²SCAN single point with band energies (7 atoms, 384 k-points, bands at 205 k-points): 15 s on 4 vCPUs (AMD EPYC).", "Together these used 5.9 vCPU-minutes."]}}